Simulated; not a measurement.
{"formula": "AgCr2S4", "space_group": "C2/m", "property": "magnetocrystalline anisotropy and orbital moments", "method": {"name": "r²SCAN with spin–orbit coupling, in the projected form, by second variation, summed by tetrahedra", "program": "dft", "known_error": "On 20 ferromagnetic metals in our tests, given their measured structures and orders, it had the measured easy direction for 16 and the anisotropy constant within a factor of two for 10, but another order can reverse its sign. r²SCAN has no unique form for spins that can tilt. On 60 random magnets with small cells, in the DFT code but with smearing, older PAW data and coarser k-meshes, the spin–orbit part in its multicollinear form, which we trust less, differed from the projected form's by a median of 21%, and had the other sign for 6. In the projected form, second variation came within 10% of self-consistent runs for 56 of the 58 of those that had both."}, "notes": ["These values belong to the calculated collinear order, which may well not be the real one, and another order would have others.", "The anisotropy is for 0 K, and includes the dipolar energy. We haven't tested the orbital moments against measurements.", "An element's sites are numbered as they come in the structure.", "The remaining notes are on the crystal's structure and ground state.", "Without a U, r²SCAN can turn an insulating sulfide or selenide with moments into a metal, as r²SCAN did GaV₄S₈ in our tests, though most such metals had no gap in HSE06 either.", "r²SCAN can give a metal moments that are too large, or that the real one lacks, and can choose the wrong order."], "caution": "Some of these results are doubtful; see the notes after them.", "values": {"anisotropy_constant_MJ_per_m3": 0.017, "anisotropy_energy_meV_per_magnetic_atom": 0.007, "easy_axis": "b", "hard_axis": "[0.71 0 1]", "direction_is_clear_of_the_k_point_error": false, "spin_magnetisation_T": 0.46, "orbital_moments_μB": {"spins along b": {"Ag": 0.016, "Cr": -0.019, "S1": 0.002}, "spins along [−0.10 0 1]": {"Ag": 0.013, "Cr": -0.02, "S1": 0.001}}}, "structure": {"cell": {"a": 13.773, "b": 3.492, "c": 5.97, "beta": 116.23}, "sites": [["Ag", "2a", 0, 0, 0], ["Cr", "4i", 0.2584, 0, 0.2721], ["S", "4i", 0.1376, 0, 0.4668], ["S", "4i", 0.3503, 0, 0.014]], "relaxed_in": "r²SCAN", "starting_structure": "a calculated one from the Alexandria database"}, "ground_state": {"method": "r²SCAN", "program": "dft", "energy_above_hull_meV_per_atom": 47, "magnetic_order": "ferromagnetic"}, "notes_on_the_results": {"notes": ["Spin–orbit coupling is added to the collinear state by second variation. In r²SCAN the spin moments within atomic spheres are Ag −0.10, Cr 2.63, S1 −0.15, S2 −0.15 μB.", "The easiest direction comes out as b. Spins along [−0.10 0 1] cost 0.0070 meV per magnetic atom more, and along [0.71 0 1], the hardest, 0.0688. The barrier between the first two is K = 0.0175 MJ/m³, to within about 0.0095 from the k-points and how they are summed. K is too near its error, so which direction is easier isn't settled.", "In meV per magnetic atom, the energy along [−0.10 0 1] less that along b is made of +0.0109 from spin–orbit coupling in second variation with smearing, −0.0059 from removing the smearing and +0.0020 from the dipolar fields between the atoms (without a sample's shape). Half the change in each element's spin–orbit energy is Ag +0.0088, Cr −0.0024, S +0.0046. That splits what two elements cause together equally between them, and would add up to the first part if second order were exact. The shares leave out what removing the smearing adds, so they are at best a rough guide to which element causes the anisotropy.", "Orbital moments are means over a site's atoms, projected on orthogonalised (Löwdin) atomic orbitals, in second variation, and positive where parallel to the atom's spin.", "The anisotropy field 2|K|/M would be 0.095 T and the hardness 0.32, but no field, magnetic hardness or energy product is given as a value, since K's sign isn't settled.", "The dipolar part is summed over the spin density of the run without spin–orbit coupling. It leaves out each atom's field on itself, taking an atom to be all the points that lie nearest to it. With touching spheres as the atoms, it would be +0.0019 meV per magnetic atom, in place of +0.0020.", "In its projected form, r²SCAN sees the spin density only along the direction that is being tested, so a tilt of the spins away from that direction has no exchange field.", "The finest k-mesh has 3,240 points. The directions' energies are summed on it by tetrahedra, which have no smearing but converge more slowly with the k-mesh. The density, the spin and orbital moments and the elements' shares have a Gaussian smearing of 0.1 eV. The PAW data and the cutoff, of 528 eV, are the defaults of the DFT code.", "The remaining notes are on the crystal's structure and ground state.", "Another structure of this formula, one from the Materials Project in space group Fd-3m, lies 42 meV per atom below the crystal."]}, "run_times": {"this_property": ["r²SCAN single point (7 atoms, 405 k-points, spin-polarised): 24 s on 4 vCPUs (Intel Xeon).", "NumPy and SciPy, dipolar sum over the spin density: 3 s on 4 vCPUs (Intel Xeon).", "r²SCAN single point with force-theorem magnetic anisotropy, continued from the converged state (7 atoms, 405 k-points, 3,240-point k-mesh for the non-self-consistent bands, spin-polarised): 3.5 min on 4 vCPUs (Intel Xeon).", "Together these used 16 vCPU-minutes."]}}